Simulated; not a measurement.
{"formula": "V3CoIr6", "space_group": "P2_1/m", "property": "relaxed structure and formation energy", "method": {"name": "r²SCAN", "program": "dft", "known_error": "On magnetic metals in our tests, it missed measured formation enthalpies by 0.08 eV per atom and volumes by 2% on average. Its competing phases and elements may have used any of our builds. Put on one zero, their energies agreed within 0.13 meV per atom in nine of ten, but about one magnetic run in fifty ended in another state."}, "notes": ["A learned potential took the relaxation's first steps, and DFT finished it. No distortion of lower symmetry was looked for, except any that an order of spins or orbitals brings, so the crystal may be unstable against one.", "The values with spin–orbit coupling rest on a further run, with no atom moved and the spins started along c. All the others leave it out.", "The hull is built from a list of measured and predicted phases of these elements, in the same method. Most of those were relaxed by a learned potential and then loosely by DFT, which in a few left the potential's cell as it was.", "In our tests the cohesive energies of 22 transition metals missed by 0.4 eV per atom on average, and a compound carries its elements' errors in proportion.", "The states at the Fermi level are averaged over about 0.1 eV.", "A label such as V1 counts that element's sites, in the structure's order.", "The formation energy is relative to bcc V, ferromagnetic fcc Co (lower in r²SCAN than its usual form) and fcc Ir.", "Our list of phases has no other structure of this formula, so none was compared.", "r²SCAN puts the magnetic metals Cr, Fe and Co too low in energy beside many of their compounds, so one that has been made can seem unstable, most of all where that element is among its competing phases. In our tests, the formation energies of CoSb, Co₂P, Zr₂Co, HfCo₂, FeGe, FeSi and Cr₃Si lay about 0.1 to 0.2 eV per atom above measured ones, but those of Pt's alloys with Cr or Fe (CrPt₃, FePt, FePt₃ and Fe₃Pt) lay about as far below.", "r²SCAN can give a metal moments that are too large, or that the real one lacks, and can choose the wrong order."], "values": {"formation_energy_eV_per_atom": -0.457, "energy_above_hull_meV_per_atom": 58, "cohesive_energy_eV_per_atom": 6.61, "band_gap_eV": 0.0, "states_at_fermi_level_per_eV_per_atom": 0.57, "unenhanced_sommerfeld_coefficient_mJ_per_K2_per_mol_of_atoms": 1.35, "density_g_per_cm3": 16.76, "volume_Å3_per_atom": 13.53, "magnetic_order": "ferrimagnetic", "kind_of_order_is_decided_in_this_method": true, "net_moment_μB_per_formula_unit": 0.26, "formation_energy_with_spin_orbit_eV_per_atom": -0.456, "band_gap_with_spin_orbit_eV": 0.0, "states_at_fermi_level_with_spin_orbit_per_eV_per_atom": 0.58, "dimensions_of_bonding": 3, "is_polar": false, "nearest_neighbours_Å": {"Co–Ir": 2.57, "V–Ir": 2.59, "Ir–Ir": 2.64}, "neighbours": {"V1": "8 Ir at 2.59 to 2.76 Å, 1 Co at 2.65 Å and 3 V (2 at 2.72 and 1 at 2.82 Å) [anticuboctahedron]", "V2": "11 Ir at 2.63 to 2.74 Å and 1 V at 2.82 Å [anticuboctahedron]", "V3": "9 Ir at 2.63 to 2.72 Å, 2 V at 2.72 Å and 1 Co at 2.76 Å [anticuboctahedron]", "Co": "8 Ir at 2.57 to 2.74 Å, 2 Co at 2.60 Å and 2 V at 2.65 and 2.76 Å [anticuboctahedron]", "Ir1 and Ir2": "3 Co at 2.57 to 2.63 Å, 4 V at 2.59 to 2.73 Å and 5 Ir at 2.68 to 2.77 Å [anticuboctahedron]", "Ir3": "5 V at 2.63 to 2.76 Å, 6 Ir (2 at 2.64, 3 at 2.71 and 1 at 2.77 Å) and 1 Co at 2.74 Å [anticuboctahedron]", "Ir4": "8 Ir at 2.64 to 2.77 Å and 4 V (2 at 2.66, 1 at 2.67 and 1 at 2.72 Å) [anticuboctahedron]", "Ir5": "4 V (1 at 2.61, 2 at 2.63 and 1 at 2.73 Å), 7 Ir (2 at 2.66, 3 at 2.69 and 2 at 2.71 Å) and 1 Co at 2.69 Å [anticuboctahedron]", "Ir6": "7 V at 2.65 to 2.74 Å and 5 Ir (1 at 2.65, 3 at 2.71 and 1 at 2.74 Å) [anticuboctahedron]"}, "lowest_mixture_of_other_formulas": [{"formula": "VIr3", "space_group": "P6_3/mmc", "share_of_atoms": 0.6, "formation_energy_eV_per_atom": -0.554, "structure_is_from": "the Materials Project"}, {"formula": "VIr", "space_group": "Cmmm", "share_of_atoms": 0.3, "formation_energy_eV_per_atom": -0.605, "structure_is_from": "the Materials Project"}, {"formula": "Co", "share_of_atoms": 0.1}], "energy_above_that_mixture_meV_per_atom": 58}, "structure": {"cell": {"a": 7.173, "b": 4.284, "c": 9.37, "beta": 110.02}, "sites": [["V", "2e", 0.0898, 0.25, 0.2335], ["V", "2e", 0.298, 0.25, 0.0276], ["V", "2e", 0.6877, 0.25, 0.6273], ["Co", "2e", 0.9053, 0.25, 0.4351], ["Ir", "2e", 0.088, 0.25, 0.7235], ["Ir", "2e", 0.2863, 0.25, 0.5273], ["Ir", "2e", 0.4986, 0.25, 0.3303], ["Ir", "2e", 0.4989, 0.25, 0.8341], ["Ir", "2e", 0.7026, 0.25, 0.1348], ["Ir", "2e", 0.8921, 0.25, 0.9288]], "relaxed_in": "r²SCAN", "before_relaxation": {"source": "a calculated one from the Alexandria database", "space_group": "P2_1/m", "cell": {"a": 7.216, "b": 4.313, "c": 9.409, "beta": 109.87}, "sites": [["V", "2e", 0.0887, 0.25, 0.2356], ["V", "2e", 0.2977, 0.25, 0.0289], ["V", "2e", 0.6888, 0.25, 0.6283], ["Co", "2e", 0.9057, 0.25, 0.4345], ["Ir", "2e", 0.0887, 0.25, 0.7232], ["Ir", "2e", 0.2853, 0.25, 0.5271], ["Ir", "2e", 0.4982, 0.25, 0.331], ["Ir", "2e", 0.4999, 0.25, 0.8341], ["Ir", "2e", 0.7031, 0.25, 0.1354], ["Ir", "2e", 0.8928, 0.25, 0.9283]]}}, "notes_on_the_results": {"notes": ["The VIr₃ in the mixture lies 19 meV per atom below a measured form, which is in space group Pm-3m (COD 1538096)."]}, "run_times": {"relaxation_and_ground_state": ["The learned potential PET-OMat, first guess at the structure, which DFT may not use (20 atoms): 6 s on 4 vCPUs (AMD EPYC).", "r²SCAN single point (20 atoms, 36 k-points, spin-polarised): 63 s on 4 vCPUs (Intel Xeon).", "r²SCAN single point, 18 runs: from 16 s (20 atoms, 168 k-points, spin-polarised, light settings) to 2.8 min (40 atoms, 90 k-points, spin-polarised, light settings) on 16 vCPUs, summing to 21 min.", "r²SCAN relaxation, 2 runs (20 atoms, 144 k-points, spin-polarised, 5 steps): 63 to 77 s each on 16 vCPUs (Intel Xeon).", "r²SCAN single point with band energies (20 atoms, 320 k-points, bands at 252 k-points, spin-polarised): 2.3 min on 16 vCPUs (Intel Xeon).", "r²SCAN single point with density of states (20 atoms, 72 k-points, 576-point k-mesh for the density of states, spin-polarised): 40 s on 16 vCPUs (Intel Xeon).", "r²SCAN+SOC single point with density of states (20 atoms, 72 k-points, 576-point k-mesh for the density of states): 3.7 min on 16 vCPUs (Intel Xeon).", "Together these used 8.1 vCPU-hours."]}}